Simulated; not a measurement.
{"formula": "Rb2MgVF6", "space_group": "Fm-3m", "property": "magnetocrystalline anisotropy and orbital moments", "method": {"name": "r²SCAN with spin–orbit coupling, by second variation with a local stand-in for r²SCAN's exchange–correlation kernel in the spins' response", "program": "dft", "known_error": "We haven't tested its orbital moments against measurements."}, "notes": ["These values belong to the calculated collinear order, which may well not be the real one, and another order would have others.", "The crystal and its order are cubic, so to second order in the coupling no direction is favoured. The fourth-order constant that is left isn't calculated.", "Orbital moments are means over a site's atoms, within atomic spheres, in second variation, and positive where parallel to the atom's spin.", "The finest k-mesh has 64 points, with 86 empty bands and a smearing of 0.05 eV.", "The remaining notes are on the crystal's structure and ground state.", "In our tests on five chlorides and bromides, the gap in r²SCAN with a U was up to 1.5 eV too narrow. We have tested no fluoride, whose gap may be several eV too narrow.", "r²SCAN+U can choose the wrong magnetic order, or give one to a crystal that really has none."], "caution": "The crystal's structure or ground state is in some doubt; see the notes after the results.", "values": {"anisotropy_constant_MJ_per_m3": null, "spin_magnetisation_T": 0.25, "orbital_moments_μB": {"spins along a": {"V": -0.026}}}, "structure": {"cell": {"a": 8.237}, "sites": [["Rb", "8c", 0.25, 0.25, 0.25], ["Mg", "4a", 0, 0, 0], ["V", "4b", 0.5, 0.5, 0.5], ["F", "24e", 0.2442, 0, 0]], "relaxed_in": "r²SCAN+U (U = 1 eV on V)", "starting_structure": "a calculated one from the Alexandria database"}, "ground_state": {"method": "r²SCAN+U", "program": "dft", "energy_above_hull_meV_per_atom": 0, "magnetic_order": "ferromagnetic", "kind_of_order_is_decided_in_this_method": false}, "notes_on_the_results": {"notes": ["Spin–orbit coupling is added to the collinear state by second variation. In r²SCAN the spin moments within atomic spheres are V 2.29 μB. This calculation leaves out the U, so its moments and gap differ from the ground state's. Without spin–orbit coupling, and on a rough k-mesh, the gap is about 2.9 eV.", "The remaining notes are on the crystal's structure and ground state.", "The magnetic order is undecided, since the lowest states are too close to rank with confidence.", "The gap depends on the order: in r²SCAN+U and on the same k-points, another state, with opposed spins and no net moment, has a gap that is 0.14 eV wider."]}, "run_times": {"this_property": ["r²SCAN single point with force-theorem magnetic anisotropy (10 atoms, 4×4×4 k-mesh, spin-polarised): 13 s on 4 vCPUs (Intel Xeon)."]}}